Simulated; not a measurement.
{"formula": "NpSCl", "space_group": "Pmmn", "property": "relaxed structure and formation energy", "method": {"name": "r²SCAN+rVV10", "program": "dft", "known_error": "On compounds of Pa to Cm in our tests, with or without rVV10, it missed over 50 measured formation enthalpies by 0.07 to 0.08 eV per atom and 147 volumes by 2.2% on average."}, "notes": ["A learned potential took the relaxation's first steps, and DFT finished it. No distortion of lower symmetry was looked for, except any that an order of spins or orbitals brings, so the crystal may be unstable against one.", "The values with spin–orbit coupling rest on a further run, with no atom moved and the spins started along c. All the others leave it out. With Pa to Cm we haven't tested the coupling's effect on the formation energy against measurement, and it can differ much between functionals and between programs.", "The hull is built from a list of measured and predicted phases of these elements, in the same method. Most of those were relaxed by a learned potential and then loosely by DFT, which in a few left the potential's cell as it was.", "In our tests the cohesive energies of Th to Cm missed by up to 1 eV per atom.", "Our list of phases has no other structure of this formula, so none was compared.", "A partly filled 5f shell has several states in r²SCAN, and a calculation can end in one that is up to 0.1 eV per atom above the lowest, with another gap and another ranking of the magnetic orders.", "The moments on neptunium are the spins alone, without the orbital moment, which opposes the spin and is usually as large or larger. The real moments on neptunium, and their order, may be quite different, or they may vanish.", "Neptunium has no stable isotope, so this crystal is radioactive.", "With spin–orbit coupling a gap in r²SCAN+rVV10 is usually too narrow, so it needn't be nearer the real one than the gap without.", "r²SCAN+rVV10 can choose the wrong magnetic order, or give one to a crystal that really has none."], "caution": "Some of these results are doubtful; see the notes after them.", "structure": {"origin_choice": 2, "cell": {"a": 4.726, "b": 4.772, "c": 6.794}, "sites": [["Np", "2a", 0.25, 0.25, 0.2166], ["S", "2b", 0.25, 0.75, 0.0073], ["Cl", "2b", 0.25, 0.75, 0.5124]], "relaxed_in": "r²SCAN+rVV10", "before_relaxation": {"source": "a calculated one from the Alexandria database", "space_group": "Pmmn", "origin_choice": 2, "cell": {"a": 4.068, "b": 5.353, "c": 8.29}, "sites": [["Np", "2a", 0.25, 0.25, 0.1399], ["S", "2b", 0.25, 0.75, 0.0834], ["Cl", "2b", 0.25, 0.75, 0.6396]]}}, "values": {"formation_energy_eV_per_atom": -2.244, "energy_above_hull_meV_per_atom": 69, "cohesive_energy_eV_per_atom": 5.34, "band_gap_eV": 1.45, "gap_is_direct": false, "least_direct_gap_eV": 1.6, "density_g_per_cm3": 6.6, "volume_Å3_per_atom": 25.54, "magnetic_order": "antiferromagnetic", "kind_of_order_is_decided_in_this_method": true, "net_moment_μB_per_formula_unit": 0.0, "formation_energy_with_spin_orbit_eV_per_atom": -2.164, "band_gap_with_spin_orbit_eV": 1.35, "dimensions_of_bonding": 3, "is_polar": false, "nearest_neighbours_Å": {"Np–S": 2.78, "Np–Cl": 3.0}, "neighbours": {"Np": "4 S (2 at 2.78 and 2 at 2.81 Å) and 4 Cl (2 at 3.00 and 2 at 3.12 Å) [NpS₄Cl₄ cube]", "S": "4 Np (2 at 2.78 and 2 at 2.81 Å)", "Cl": "4 Np (2 at 3.00 and 2 at 3.12 Å)"}, "lowest_mixture_of_other_formulas": [{"formula": "Np2S3", "space_group": "Pnma", "share_of_atoms": 0.556, "formation_energy_eV_per_atom": -2.137, "structure_is_from": "the Materials Project"}, {"formula": "NpCl3", "space_group": "P6_3/m", "share_of_atoms": 0.444, "formation_energy_eV_per_atom": -2.533, "structure_is_from": "the Materials Project"}], "energy_above_that_mixture_meV_per_atom": 69}, "notes_on_the_results": {"notes": ["The crystal's relaxation moved far from the starting structure.", "Through its 4 S and 4 Cl, Np shares edges with 12 Np.", "The crystal's strongest bonds, judged by their lengths, formed layers before its relaxation, and now form a three-dimensional network. A bond that joins them, Np–Cl, has shortened from 4.93 to 3.00 Å.", "The formation energy is relative to α-Np, orthorhombic S₈ and Cl₂ molecules.", "In its magnetic order, a distortion shifts atoms by up to 0.01 Å, which is averaged out in the structure that is given.", "Its gap is called direct or indirect in the zone of the magnetic cell, which is twice as large as the crystal's primitive cell and folds its bands. r²SCAN puts the filled 5f levels of neptunium too high and the empty ones too low, so the real gap may be much wider than r²SCAN's."]}, "run_times": {"relaxation_and_ground_state": ["The learned potential PET-OMat, first guess at the structure, which DFT may not use (6 atoms): 11 s on 4 vCPUs (Intel Xeon).", "r²SCAN+rVV10 single point, 21 runs (spin-polarised): from 34 s (6 atoms, 90 k-points, light settings) to 5.2 min (12 atoms, 48 k-points, light settings) on 4 vCPUs (Intel Xeon), summing to 32 min.", "r²SCAN+rVV10 single point, 5 runs (12 atoms, spin-polarised): from 29 s (90 k-points, light settings) to 7.3 min (120 k-points) on 16 vCPUs (Intel Xeon), summing to 14 min.", "r²SCAN+rVV10 relaxation, 5 runs (spin-polarised): from 97 s (6 atoms, 108 k-points, 13 steps) to 4.6 min (6 atoms, 210 k-points, 24 steps) on 16 vCPUs (Intel Xeon), summing to 16 min.", "r²SCAN+rVV10 single point with band energies, 4 runs (12 atoms, spin-polarised): from 1.8 min (24 k-points, bands at 15 k-points) to 6.8 min (120 k-points, bands at 12 k-points) on 16 vCPUs (Intel Xeon), summing to 18 min.", "r²SCAN+rVV10+SOC single point with band energies, 2 runs (12 atoms, 24 k-points): 8.9 min (bands at 15 k-points) and 24 min (with a search for the band edges over many further k-points) on 16 vCPUs (Intel Xeon).", "Together these used 24 vCPU-hours."]}}